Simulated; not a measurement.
{"formula": "Fe2O(BO3)", "space_group": "P2_1/c", "property": "surface energy and band edges", "of": {"face": "(0 0 1)", "terminations": ["OB, with Fe at 0.56 Å beneath it as cut", "O, with Fe at 0.45 Å beneath it as cut"]}, "method": {"name": "r²SCAN+U (U = 2.5 eV on Fe) on a slab", "program": "dft"}, "notes": ["Those differ slightly, which adds to the error of any difference between the runs, and can by itself fail a check.", "The cut parts a slightly buckled plane of atoms, and a face that ends in the whole plane can have very different values.", "The cut breaks 10.2 Fe–O (2.05 to 2.25 Å) and 3.4 B–O (1.39 Å) bonds per nm², for the two new faces together.", "The slab's two sides differ, so its energy and stress are their means, and any pair of numbers is in the order of the terminations.", "In the slab's middle, the orbitals that have a U started from the crystal's own filling. Near its faces they went on from a thinner slab's, which had started from that too. The free atoms were slightly shaken. The outer ions' other fillings weren't searched, and one may lie lower.", "The slab is bare and stoichiometric. A learned potential (PET-OMat) chose its cut and starting positions, from which r²SCAN+U relaxed it, with its middle held.", "The remaining notes are on the crystal's structure and ground state.", "In our tests on oxides, the gap in r²SCAN with a U missed measured ones by 0.5 eV on average, and was about as often too wide as too narrow.", "r²SCAN+U can choose the wrong magnetic order, or give one to a crystal that really has none.", "With a U, an order of the d orbitals can distort a crystal far more than it really does."], "caution": "Some of these results are doubtful; see the notes after them.", "values": {"mean_surface_energy_J_per_m2": null, "ionisation_energy_eV": null, "electron_affinity_eV": null}, "structure": {"cell": {"a": 3.13, "b": 9.356, "c": 10.026, "beta": 108.17}, "sites": [["Fe", "4e", 0.0502, 0.1027, 0.3118], ["Fe", "4e", 0.3216, 0.6177, 0.5659], ["B", "4e", 0.36, 0.1672, 0.6297], ["O", "4e", 0.1341, 0.5041, 0.3869], ["O", "4e", 0.2413, 0.2432, 0.5041], ["O", "4e", 0.3695, 0.0233, 0.6294], ["O", "4e", 0.4715, 0.2414, 0.7568]], "relaxed_in": "r²SCAN+U (U = 2.5 eV on Fe)", "starting_structure": "a calculated one from the Materials Project", "slab": {"atoms": 168, "thickness_A": 28.6, "surface_cell": {"a": 6.26, "b": 9.36, "gamma": 90.0}}}, "ground_state": {"method": "r²SCAN+U", "program": "dft", "energy_above_hull_meV_per_atom": 25, "magnetic_order": "antiferromagnetic"}, "notes_on_the_results": {"notes": ["The slab, or the cell that it's set against, may not have kept the crystal's state of spins and orbitals. So its figures are unreliable, and none is given as a value.", "The remaining notes are on the crystal's structure and ground state.", "The crystal's relaxation began in space group Pnma with 28 atoms in the primitive cell, and didn't keep that symmetry.", "The crystal lies 25 meV per atom above another structure of this formula, one from the Materials Project in space group P2_1/c too but with its atoms arranged differently.", "In rougher runs, whose k-points may differ, another magnetic order lies only 1.4 meV per Fe above the one that is given, and has a gap in r²SCAN+U that is about 0.6 eV narrower."], "on_the_method": {"known_error": "None applies, since it gives no value."}}, "run_times": {"this_property": ["The learned potential PET-OMat, first guess at the structure, which DFT may not use (56 atoms): 16 s on 4 vCPUs (Intel Xeon).", "The learned potential PET-OMat, screening and relaxations of candidate slabs, 6 runs: from 7 s (at most 96 atoms) to 14 min (at most 200 atoms, 8 faces) on 16 vCPUs, summing to 27 min.", "r²SCAN+U relaxation in a fixed cell, 10 runs (spin-polarised): from 5.9 min (56 atoms, 54 k-points, 6 steps) to 75 min (168 atoms, 12 k-points, cell with vacuum, 14 steps) on 16 vCPUs (Intel Xeon), summing to 5.0 h.", "r²SCAN+U single point, 12 runs (spin-polarised): from 23 s (56 atoms, 60 k-points) to 54 min (168 atoms, 15 k-points, cell with vacuum) on 16 vCPUs, summing to 2.2 h.", "r²SCAN+U single point with band energies, 4 runs (spin-polarised): from 18 s (56 atoms, 16 k-points, bands at 1 k-point) to 21 min (168 atoms, 15 k-points, bands at 17 k-points, cell with vacuum) on 16 vCPUs (Intel Xeon), summing to 36 min.", "r²SCAN+U relaxation in a fixed cell, with its SCF unconverged, 2 runs (112 atoms, 12 k-points, spin-polarised, cell with vacuum): 2.0 to 3.4 h each on 16 vCPUs (Intel Xeon).", "r²SCAN+U relaxation in a fixed cell, out of memory (112 atoms, 12 k-points, spin-polarised, cell with vacuum): 6 s on 32 vCPUs (AMD EPYC).", "HSE06 single point with band energies (56 atoms, 16 k-points, bands at 4 k-points, spin-polarised): 2.1 min on 32 vCPUs (AMD EPYC).", "PBEsol+U single point, 2 runs (56 atoms, 6 k-points, spin-polarised): 12 to 17 s each on 4 vCPUs (AMD EPYC).", "PBEsol+U search for the lowest filling of the orbitals (56 atoms, 6 k-points, spin-polarised, light settings): 2.5 min on 16 vCPUs (AMD EPYC).", "HSE06 single point with band energies (56 atoms, 16 k-points, bands at 4 k-points, spin-polarised): 16 min on 32 vCPUs (AMD EPYC).", "Together these used 228 vCPU-hours.", "These runs were for 6 cuts of its faces together."]}}